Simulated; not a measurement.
{"formula": "BiCoO3", "space_group": "P4mm", "property": "magnetic ground state among collinear orders", "method": {"name": "r²SCAN+U (U = 2.3 eV on Co)", "program": "dft", "known_error": "On oxides and halides with a U in our tests, it told rightly whether a magnet has a net moment or is an antiferromagnet in 158 of 184, missed measured ordered moments by 0.3 μB on average, and gave an order to 10 of 11 that really have none. Its competing phases and elements may have used any of our builds. Put on one zero, their energies agreed within 0.13 meV per atom in nine of ten, but about one magnetic run in fifty ended in another state."}, "notes": ["The moments are spins alone, and a site's is that within a sphere whose radius is about 0.4 of its atom's shortest bond.", "A label such as O1 counts that element's sites, in the structure's order.", "The values with spin–orbit coupling rest on a further run, with no atom moved and the spins started along c. All the others leave it out.", "In our tests on oxides, the gap in r²SCAN with a U missed measured ones by 0.5 eV on average, and was about as often too wide as too narrow.", "With spin–orbit coupling a gap in r²SCAN+U is usually too narrow, so it needn't be nearer the real one than the gap without."], "caution": "Some of these results are doubtful; see the notes after them.", "values": {"magnetic_order": "antiferromagnetic", "kind_of_order_is_decided_in_this_method": true, "net_moment_μB_per_formula_unit": 0.0, "site_moments_μB": {"Co": [2.72, -2.72], "O1": [0.37, -0.37]}, "with_spin_orbit": {"sizes_of_spin_moments_μB": {"Co": 2.72, "O": {"from": 0.0, "to": 0.38}}}, "without_it_on_the_same_k_points": {"sizes_of_spin_moments_μB": {"Co": 2.72, "O": {"from": 0.0, "to": 0.37}}}, "list_of_orders": [{"order": "the ground state's order (spins opposed in all of the Co–Co pairs at 3.73 Å and none at 4.82 Å)", "energy_meV_per_magnetic_atom": -130}, {"order": "spins opposed in all of the Co–Co pairs at 3.73 Å and half at 4.82 Å", "energy_meV_per_magnetic_atom": -123}, {"order": "spins opposed in all of the Co–Co pairs at 3.73 Å and all at 4.82 Å", "energy_meV_per_magnetic_atom": -115}, {"order": "spins opposed in half of the Co–Co pairs at 3.73 Å and none at 4.82 Å", "energy_meV_per_magnetic_atom": -75}, {"order": "parallel spins", "energy_meV_per_magnetic_atom": 0}]}, "structure": {"cell": {"a": 3.723, "c": 4.76}, "sites": [["Bi", "1a", 0, 0, 0], ["Co", "1b", 0.5, 0.5, 0.4265], ["O", "1b", 0.5, 0.5, 0.7932], ["O", "2c", 0.5, 0, 0.2711]], "relaxed_in": "r²SCAN+U (U = 2.3 eV on Co)", "starting_structure": "a calculated one from the Alexandria database"}, "ground_state": {"method": "r²SCAN+U", "program": "dft", "energy_above_hull_meV_per_atom": 42}, "notes_on_the_results": {"notes": ["By their coarse meshes of k-points, the list's energies can be several meV off.", "Spins are opposed in all of the Co–Co pairs at 3.72 Å and in none at 4.76 Å. The spins form alternating (110) layers, 2.6 Å apart.", "This is the lowest state found from eight collinear starts. The list's distances and energies, per Co, are from rougher runs with fewer k-points, on the structure relaxed from parallel spins. With the two compared states relaxed and with the full k-points, this state lies 142 meV per Co below parallel spins. The list leaves out further states, from −74 up.", "The electrons with a U may settle in several states, and this is the lowest that a search found in this cell."]}}